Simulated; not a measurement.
{"formula": "C10H8N2Se", "space_group": "P-1", "property": "orbital make-up of the electronic states", "method": {"name": "r²SCAN+rVV10, with Löwdin's projections of the states", "program": "our DFT code", "known_error": "In our tests on 61 crystals, our DFT code and VASP agreed within 0.05 eV on a centre and 1 point on a share nine times in ten, but another choice of orbitals often changes a share by 10 to 60% of itself, and typically moves a centre by 0.1 eV, or by 0.3 for an early metal's d and 0.7 for a metal's p."}, "notes": ["Our DFT code projects the states on free atoms' orbitals, made orthogonal by Löwdin's method, and our own script averages over energy, so counts and shares are approximate.", "A shell's centre is the mean energy of the middle 80% of its filled states, over all its element's atoms, and its marks are the means around their 10% and 90% points. Its count includes its share of the bonds, so a formally empty shell has one too.", "Energies are from the valence-band top, and states are counted down to −12 eV. A shell may have gaps between its marks, so its centre is a mean and needn't be a level. Weight in a distant band can pull a mark far out, and the centre too.", "The shares of the highest filled and the lowest empty state are means over any states that are degenerate with them. Those within 0.3 eV can differ, since a flatter band nearby can outweigh that state.", "The rest of the states lies in shells that aren't named, such as most elements' outer s, or in no orbital, as between the atoms.", "These states are calculated without spin–orbit coupling, which would split Se 4p.", "The remaining notes are on the crystal's structure and ground state.", "In a crystal of molecules, the gap in r²SCAN+rVV10 was typically 35 to 45% narrower than by G₀W₀ in our tests."], "caution": "Some of these results are doubtful; see the notes after them.", "structure": {"cell": {"a": 5.673, "b": 8.11, "c": 10.404, "alpha": 105.91, "beta": 105.82, "gamma": 98.24}, "sites": [["C", "2i", 0.0094, 0.4107, 0.2378], ["C", "2i", 0.052, 0.7486, 0.5705], ["C", "2i", 0.1174, 0.9143, 0.2034], ["C", "2i", 0.1862, 0.8568, 0.0835], ["C", "2i", 0.2061, 0.42, 0.3556], ["C", "2i", 0.2292, 0.6868, 0.7834], ["C", "2i", 0.2616, 0.7666, 0.6851], ["C", "2i", 0.3912, 0.7793, 0.093], ["C", "2i", 0.4349, 0.8281, 0.3367], ["C", "2i", 0.4815, 0.2355, 0.7771], ["H", "2i", 0.0417, 0.0242, 0.8014], ["H", "2i", 0.0433, 0.4779, 0.1654], ["H", "2i", 0.0721, 0.8126, 0.4935], ["H", "2i", 0.0814, 0.8729, 0.9858], ["H", "2i", 0.3207, 0.2947, 0.7627], ["H", "2i", 0.395, 0.4955, 0.3762], ["H", "2i", 0.4442, 0.8423, 0.6969], ["H", "2i", 0.4664, 0.1817, 0.5614], ["N", "2i", 0.1786, 0.342, 0.4502], ["N", "2i", 0.237, 0.9014, 0.3287], ["Se", "2i", 0.4834, 0.2951, 0.0606]], "relaxed_in": "r²SCAN+rVV10", "starting_structure": "a measured one from the Crystallography Open Database"}, "values": {"filled_shells": {"C 2p": {"electrons_per_atom": 2.8, "centre_eV": -5.1, "lower_mark_eV": -9.7, "upper_mark_eV": -1.4}, "H 1s": {"electrons_per_atom": 0.7, "centre_eV": -6.12, "lower_mark_eV": -10.4, "upper_mark_eV": -3.3}, "N 2p": {"electrons_per_atom": 3.6, "centre_eV": -3.58, "lower_mark_eV": -9.5, "upper_mark_eV": -0.7}, "Se 4p": {"electrons_per_atom": 3.9, "centre_eV": -2.52, "lower_mark_eV": -6.3, "upper_mark_eV": -0.2}}, "shares_within_0.3_eV_of_the_valence_band_top_percent": {"Se 4p": 67, "C 2p": 22, "N 2p": 10, "the rest": 2}, "shares_within_0.3_eV_of_the_conduction_band_bottom_percent": {"C 2p": 64, "N 2p": 24, "Se 4p": 2, "H 1s": 1, "the rest": 9}, "shares_of_the_highest_filled_state_percent": {"Se 4p": 65, "C 2p": 24, "N 2p": 9, "the rest": 1}, "shares_of_the_lowest_empty_state_percent": {"C 2p": 62, "N 2p": 24, "Se 4p": 3, "H 1s": 1, "the rest": 10}}, "ground_state": {"method": "r²SCAN+rVV10", "program": "our DFT code", "energy_above_hull_meV_per_atom": 255, "magnetic_order": "none"}, "notes_on_the_results": {"notes": ["What a shell has below the lowest energy that is counted, as in the 2s bands of N, O and F, is left out, so its count can be short. That limit may run through a band here, so the marks and centres of H 1s may depend on it."]}, "run_times": {"this_property": ["Our DFT code, r²SCAN+rVV10 single point with density of states (42 atoms, 60 k-points, 528-point k-mesh for the density of states): 87 s on 16 vCPUs (AMD EPYC)."]}}